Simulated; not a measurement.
{"formula": "TlTmCdCl6", "space_group": "P-31c", "property": "electric field gradients and quadrupole couplings", "method": {"name": "r²SCAN+rVV10", "program": "our DFT code", "known_error": "In our tests on 74 crystals, 83 quadrupole couplings of various elements lay typically 10% from the measured ones, and within 25% four times in five, though small ones can be far off."}, "notes": ["The gradients are for atoms at rest. Vzz is the tensor's principal value of largest size. A coupling is the size of eQVzz/h, for the isotope's tabulated quadrupole moment Q (Stone, IAEA, INDC(NDS)-0833, 2021).", "Spin–orbit coupling is left out, which can move the gradients at and beside Tl. In our tests it moved some heavy elements' by next to nothing, and Bi's in Bi₂Se₃ by over half.", "We haven't compared a gradient at Tl with measurement, so the known error doesn't cover it.", "Any hyperfine field from the 4f moments of Tm is left out.", "The remaining notes are on the crystal's structure and ground state.", "Tm is calculated as trivalent, with its 4f electrons held in the core, so their moment and levels are left out. Its PAW file is pslibrary's, regenerated with an added f projector that was set by agreement with VASP.", "Tm's empty 4f level may really lie below the conduction band, and narrow the gap.", "The gap in r²SCAN+rVV10 is usually too narrow, unless a real 4f level lies inside it.", "The ground state's values with spin–orbit coupling are our DFT code's without it, plus the changes that VASP finds in r²SCAN, since our DFT code can't add it with our PAW files that hold 4f electrons in the core."], "values": {"sites": {"Tl": {"Vzz_1e21_V_per_m2": -1.23, "asymmetry": 0.0}, "Tm": {"Vzz_1e21_V_per_m2": null}, "Cd": {"Vzz_1e21_V_per_m2": 0.014, "asymmetry": 0.0}, "Cl": {"Vzz_1e21_V_per_m2": -5.53, "asymmetry": 0.58, "Vzz_axis": "at 83° to its shortest bond (to Tm)", "isotope": "35Cl", "quadrupole_coupling_size_MHz": 10.9, "highest_NQR_line_MHz": 5.76}}}, "structure": {"cell": {"a": 6.812, "c": 13.372}, "sites": [["Tl", "2b", 0, 0, 0], ["Tm", "2c", "1/3", "2/3", 0.25], ["Cd", "2d", "2/3", "1/3", 0.25], ["Cl", "12i", 0.0036, 0.3781, 0.1375]], "relaxed_in": "r²SCAN+rVV10", "starting_structure": "a calculated one from the Alexandria database"}, "ground_state": {"method": "r²SCAN+rVV10", "program": "our DFT code", "energy_above_hull_meV_per_atom": 21, "magnetic_order_without_4f_moments": "none"}, "notes_on_the_results": {"notes": ["In 10²¹ V/m², Vzz comes out as −0.59 (asymmetry 0.00) at Tm. That isn't given as a value, since the 4f electrons are frozen as a round shell, which leaves out their own gradient.", "By Löwdin's projections, Cl's p orbital along the axis of Vzz holds 1.90 electrons, and the two across it 1.81 each on average. These counts move charge from anions to cations, so they compare only between sites with like neighbours, and to about 0.03 electron. In our tests an imbalance of under 0.2 electron followed the gradient poorly."]}, "run_times": {"this_property": ["Our DFT code, r²SCAN+rVV10 single point with electric field gradients (18 atoms, 75 k-points): 33 s on 4 vCPUs (Intel Xeon).", "Our DFT code, r²SCAN+rVV10 single point (18 atoms, 75 k-points): 50 s on 4 vCPUs (Intel Xeon).", "Together these used 5.5 vCPU-minutes."]}}